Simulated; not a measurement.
{"formula": "Zr4GaGe", "space_group": "I422", "property": "electric field gradients and quadrupole couplings", "method": {"name": "r²SCAN", "program": "dft", "known_error": "In our tests on 74 crystals, 83 quadrupole couplings of various elements lay typically 10% from the measured ones, and within 25% four times in five, though small ones can be far off."}, "notes": ["The gradients are for atoms at rest. Vzz is the tensor's principal value of largest size. A coupling is the size of eQVzz/h, for the isotope's tabulated quadrupole moment Q (Stone, IAEA, INDC(NDS)-0833, 2021)."], "caution": "Some of these results are doubtful; see the notes after them.", "structure": {"cell": {"a": 6.689, "c": 5.413}, "sites": [["Zr", "8j", 0.1549, 0.6549, 0.25], ["Ga", "2a", 0, 0, 0], ["Ge", "2b", 0, 0, 0.5]], "relaxed_in": "r²SCAN", "starting_structure": "a guess, made by putting other elements into another crystal's structure, and relaxing or resizing it with learned potentials"}, "values": {"sites": {"Zr": {"Vzz_1e21_V_per_m2": 6.06, "asymmetry": 0.52, "isotope": "91Zr", "quadrupole_coupling_size_MHz": 25.8, "highest_NQR_line_MHz": 7.38}, "Ga": {"Vzz_1e21_V_per_m2": 9.83, "asymmetry": 0.0, "Vzz_axis": "along c (towards a neighbouring Ge)", "isotope": "69Ga", "quadrupole_coupling_size_MHz": 40.7, "highest_NQR_line_MHz": 20.3}, "Ge": {"Vzz_1e21_V_per_m2": 9.63, "asymmetry": 0.0, "isotope": "73Ge", "quadrupole_coupling_size_MHz": 45.6, "highest_NQR_line_MHz": 7.61}}}, "ground_state": {"method": "r²SCAN", "program": "dft", "energy_above_hull_meV_per_atom": 0, "magnetic_order": "none"}, "notes_on_the_results": {"notes": ["By Löwdin's projections, Ga's p orbital along the axis of Vzz holds 0.68 electrons, and the two across it 0.99 each on average. These counts move charge from anions to cations, so they compare only between sites with like neighbours, and to about 0.03 electron. In our tests such counts followed large changes of a gradient, but not always those of about 10%.", "At Zr and Ge, a coarser mesh of k-points may change the gradient by up to a quarter, or by 0.04 × 10²¹ V/m² where it is small.", "The remaining notes are on the crystal's structure and ground state.", "Learned potentials relaxed some other structures of this formula and put them higher, and DFT didn't calculate them, so one may still be lower."]}, "run_times": {"this_property": ["r²SCAN single point with electric field gradients (6 atoms, 15×15×15 k-mesh): 16 s on 16 vCPUs (AMD EPYC).", "r²SCAN single point with electric field gradients (6 atoms, 1,536 k-points): 30 s on 4 vCPUs (AMD EPYC).", "r²SCAN single point (6 atoms, 9×9×9 k-mesh): 21 s on 4 vCPUs (AMD EPYC).", "Together these used 7.7 vCPU-minutes."]}}